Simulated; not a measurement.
{"property": "binding of a point defect to a dislocation", "host": "GaAs", "host_structure": "zinc-blende", "dislocation": "90° Shockley partial", "burgers_vector": "1/6⟨112⟩, 2.31 Å long", "line": "⟨110⟩", "glide_plane": "{111}", "core": "Ga core", "form": "glide set, with the double-period reconstruction", "defect": "interstitial H", "series": ["Interstitials at the 90° Shockley partial (Ga core; double period) in GaAs, by defect", "Interstitial H at the dislocations of GaAs, by dislocation"], "definition": "The defect's energy in the perfect crystal less that at its best place found at the core, each over the same cell without it, so that a positive value means attraction. The defect is defined by the atoms added and removed, and may take any shape. The main value has the Fermi level at the middle of each method's own gap, and on each side the charge that HSE06 makes stable there, among those found. The cores' own bands keep their filling.", "cell": "A periodic cell of 576 atoms, 16.0 Å long along the line, has two straight dislocations of opposite sign, joined by a ribbon of intrinsic stacking fault. Each lies 20 Å from the nearest other, and the cell was strained to cancel its mean stress, except along the line. The two cores are chemically unlike, and can carry opposite charges, which shifts each one's electrostatic potential. One dislocation takes the defect.", "method": "Plane-wave PAW DFT in our DFT code, at 0 K, with no vibrations or spin–orbit coupling. Every run has a cutoff of 330 eV (the middle of its fade, and below the program's default for many elements), with our DFT code's larger frozen core for As, and Gaussian smearing of 0.01 eV. r²SCAN relaxed the structures, at its own lattice. The values in HSE06 and a dielectric-dependent r²SCAN hybrid (8.6% exact exchange, which is 1/ε∞ in r²SCAN) are single points on those. Each supercell's energy follows our DFT code's search for lower electronic states, magnetic ones included. The reference is a perfect supercell of 576 atoms with the same length along the line. Forces are under 0.02 eV/Å, at the k-point (¼, ¼, ¼). Charged cells have Kumagai and Oba's correction, with r²SCAN's static permittivity (a mean of 13.7), and the two cells are aligned by the potential at the atoms farthest from the cores. A charge counts only where our own test finds its carriers bound to the defect, and not spread through the cell or along a core. A carrier that only a hybrid's own relaxation would trap is missed.", "search": "At the core the learned potential PET-MAD made 96 relaxations, from unlike hollows and other places and from random leaps. At each charge of the main search another learned potential relaxed 76 starts. DFT relaxed 12 structures: the lowest of those, and at other charges its own lowest and some with a bond opened. The perfect crystal was searched likewise, with 11 in DFT.", "known_errors": "This kind of calculation missed its small check against measurements. In Si, r²SCAN binds neutral O 44% and neutral B 90% more strongly than measured, and neutral Au 53% more weakly, though measurements average over sites. A weaker check of sites, mostly against images of nitride alloys, passed with 9 of 10: in eight cases in GaN, AlN and diamond (four from one experiment) r²SCAN puts the solute on the observed side of the core, as its size alone would, and in GaN it picks the dislocation that gathers more Al, but not the one that gathers more Mg. Binding energies in other hosts, and the charge levels, are unchecked. In 15 repeats, a cell with 1.8 times the atoms changed r²SCAN's binding by 0.025 eV (3%) on average, and by up to 0.08 eV (20%) for a charged dopant in GaAs. In 5, a longer line changed it by 0.016 eV (1%) on average. In 29 random cases, two searches from different seeds, one twice as wide and neither with exchanges of atoms, gave main values within 0.05 eV in 25. For a vacancy and an interstitial in SiC they differed by 0.6 and 0.7 eV (19 and 66%). In 6 cases the energy at some charge differed by over 0.1 eV, so the other charges and the levels are less sure. On 67 bindings in 14 semiconductors, r²SCAN in VASP differed by 0.024 eV (2%) on average, and at most by 0.18 eV (43%), for Cu in InP. That leaves out five in which VASP ended in another spin state, and those in which it gave no value. In 58 tests of r²SCAN, PBEsol and RPBE on small cells, these settings gave forces within 0.5% of those at 600 eV with the default cores.", "doubts": ["A charged defect's binding here includes the electrostatic potential of a charged line, which depends on the distance to the other core, and in a real crystal on its screening."], "charge": {"at_the_core": 1, "in_the_perfect_crystal": 1}, "binding_energy_eV": {"r²SCAN": 1.54, "HSE06": 1.56, "dielectric-dependent r²SCAN hybrid": 1.59}, "agreement": "All find attraction. They span 0.05 eV, or 3% of their mean size.", "by_charge": {"+3": {"r²SCAN at the core": "2 Ga at 1.65–1.73 Å, 0.0 μB, but not stable while the clean core is neutral, so the core itself may hold these carriers", "r²SCAN in the perfect crystal": "leaves holes in a band"}, "+2": {"r²SCAN at the core": "2 Ga at 1.64–1.73 Å, 1.0 μB, but not stable while the clean core is neutral, so the core itself may hold these carriers", "r²SCAN in the perfect crystal": "not calculated"}, "+1": {"r²SCAN at the core": "2 Ga at 1.65–1.73 Å, 0.0 μB", "r²SCAN in the perfect crystal": "1 As + 1 Ga at 1.54–1.85 Å, 0.0 μB", "binding_eV": {"r²SCAN": 1.54, "HSE06": 1.56}}, "0": {"r²SCAN at the core": "changes the other dislocation's bonds, probably by passing carriers to it", "r²SCAN in the perfect crystal": "1 Ga + 1 As at 1.66–1.72 Å, 1.0 μB, and metastable, as freeing carriers to a band gains 0.15 eV"}, "−1": {"r²SCAN at the core": "changes the other dislocation's bonds, probably by passing carriers to it", "r²SCAN in the perfect crystal": "1 Ga at 1.65 Å, 0.0 μB"}, "−3": {"r²SCAN at the core": "not calculated", "r²SCAN in the perfect crystal": "leaves electrons in a band"}}, "charge_levels": {"about": "Transitions between the charges that count, in eV above the perfect crystal's valence edge, so with no shallow, hydrogen-like ones. HSE06 has only the charges that r²SCAN makes stable in or near its gap, at the core or in the crystal. The core's are given only within the window in which the clean core stays neutral, as judged by the clean array's bands and by opening a bond to trap two carriers. Here it's narrowed by a deeper trap, which separate runs found by relaxing a guest's charged form without the guest.", "r²SCAN": {"crystal's_gap": 0.96, "in_the_perfect_crystal": {"+1/−1": 0.7}, "window": [0.25, 0.82], "at_the_core": "none found", "binding_eV_with_the_Fermi_level_at_the_window's_ends": [1.54, 1.3]}, "HSE06": {"crystal's_gap": 1.36, "in_the_perfect_crystal": {"+1/−1": 0.91}, "window": [0.48, 1.19], "at_the_core": "none found", "binding_eV_with_the_Fermi_level_at_the_window's_ends": [1.56, 1.01]}}, "by_place": {"about": "r²SCAN's binding at each unlike place that it relaxed, with the charge +1 there and in the perfect crystal.", "columns": ["x from the core's middle (Å)", "y", "the clean site's volume (% over the crystal's)", "nearest atoms", "binding (eV)"], "rows": [[-1.8, 0.4, -0.4, "2 Ga at 1.65–1.73 Å", 1.54], [1.7, 0.5, 0.0, "2 Ga at 1.65–1.73 Å", 1.54], [0.2, 0.0, 0.8, "1 As at 1.53 Å", 0.91], [-1.4, -3.0, 5.4, "1 As at 1.54 Å", 0.69]]}, "structures_in_r²SCAN": {"about": "Of the main states. Atoms are given in Å from the guest, with z along the line, and at the core y normal to {111}. The crystal's nearest neighbours are 2.45 Å apart. An interstitial's clean site is the six nearest atoms of the clean cell. A Löwdin charge depends on its basis, and suits only a comparison of the two places.", "clean_core": {"period_ang": 8.02, "in_8.02_ang_of_line": {"rings_of_3_4_5_or_7_atoms": {"5": 4, "7": 8}, "atoms_without_their_four_usual_neighbours": {"Ga bonded to 3 As and 1 Ga": 4}}, "shortest_and_longest_bonds_ang": {"Ga–As": [2.4, 2.6], "Ga–Ga": [2.47, 2.47]}, "least_and_greatest_bond_angle_deg": [92, 136]}, "at_the_core": {"ang_from_the_core's_middle": 1.8, "side": "level with its middle", "clean_site's_Voronoi_volume_percent_over_the_crystal's": -0.4, "electron's_potential_energy_at_the_clean_site_over_the_far_atoms'_eV": 0.56, "nearest_atoms": "2 Ga at 1.65–1.73 Å", "host_atoms_that_moved_over_0.3_bonds": 0, "Lowdin_charge_e": -0.12, "moment_added_to_the_cell_muB": 0.0, "charge_correction_eV": 0.05, "atoms": ["H 0.00 0.00 0.00", "Ga -1.58 0.20 -0.43", "Ga 1.44 0.16 0.95", "As 2.53 -0.84 -0.96", "As -2.54 -0.87 1.51", "As -1.71 2.59 -0.61", "As 1.68 2.54 1.32", "As 0.92 -0.87 3.10", "Ga 0.60 3.32 -0.70", "As -2.33 -0.83 -2.50", "Ga -1.37 -0.01 3.46", "Ga 1.92 -3.22 -0.68", "As -0.58 -3.95 -0.58", "As 1.71 2.48 -2.72", "Ga 2.38 0.17 -3.30", "Ga -1.96 -3.29 1.40"]}, "in_the_perfect_crystal": {"nearest_atoms": "1 As + 1 Ga at 1.54–1.85 Å", "host_atoms_that_moved_over_0.3_bonds": 0, "Lowdin_charge_e": -0.03, "moment_added_to_the_cell_muB": 0.0, "charge_correction_eV": 0.06, "atoms": ["H 0.00 0.00 0.00", "As 0.72 -0.50 -1.26", "Ga -0.89 0.63 1.49", "Ga 0.55 -2.95 -0.98", "Ga 2.97 0.47 -0.98", "Ga -0.67 0.47 -3.06", "As 0.55 -0.39 3.13", "As -3.03 -0.38 1.08", "As -0.64 2.99 1.08", "As 1.69 -3.65 1.06", "As 4.01 -0.38 1.06", "As -1.79 -3.65 -0.95", "As 2.85 2.91 -0.95", "As -2.95 -0.38 -2.95", "As -0.63 2.91 -2.95", "Ga 0.51 -2.85 3.06", "Ga 2.87 0.47 3.06", "Ga -2.94 -2.85 1.07", "Ga 1.71 3.73 1.07", "Ga -4.12 0.47 -0.96", "Ga -1.82 3.73 -0.96"]}}, "run_times": ["r²SCAN relaxation of the host alone in the dipole's cell, with a search for lower electronic states, in our DFT code (576 atoms): 49 s on one H100.", "a search of a defect's sites and shapes, with the learned potential PET-MAD, 2 runs (576 atoms): 252 to 584 s each on 16 vCPUs (AMD EPYC, Intel Xeon).", "r²SCAN relaxation of the defect in the dipole's cell, with a search for lower electronic states, in our DFT code, 3 runs (577 atoms): 52 to 75 s each on one H200.", "r²SCAN relaxation of the defect in the dipole's cell, with a search for lower electronic states, in our DFT code, 9 runs (577 atoms): 48 to 166 s each on one H100.", "relaxations with a learned potential, and not DFT, 10 runs (577 atoms): 15 to 29 s each on one shared H100.", "r²SCAN relaxation of the host after the guest has left, in the dipole's cell, with a search for lower electronic states, in our DFT code (576 atoms): 88 s on one H200.", "HSE06 single point of the defect in the dipole's cell, with a search for lower electronic states, in our DFT code, 2 runs (577 atoms): 87 to 90 s each on one H200.", "HSE06 single point of the host alone in the dipole's cell, with a search for lower electronic states, in our DFT code (576 atoms): 87 s on one H200.", "r²SCAN relaxation of carriers that the clean core traps, in the dipole's cell, with a search for lower electronic states, in our DFT code, 2 runs (576 atoms): 49 to 93 s each on one H200.", "HSE06 single point of carriers that the clean core traps, in the dipole's cell, with a search for lower electronic states, in our DFT code (576 atoms): 87 s on one H200.", "dielectric-dependent r²SCAN hybrid single point of the defect in the dipole's cell, with a search for lower electronic states, in our DFT code (577 atoms): 125 s on one H100.", "dielectric-dependent r²SCAN hybrid single point of the host alone in the dipole's cell, with a search for lower electronic states, in our DFT code (576 atoms): 120 s on one H200.", "r²SCAN relaxation of the host alone in the perfect supercell, with a search for lower electronic states, in our DFT code (576 atoms): 41 s on one H100.", "r²SCAN relaxation of the defect in the perfect supercell, with a search for lower electronic states, in our DFT code, 9 runs (577 atoms): 47 to 118 s each on one H100.", "r²SCAN relaxation of the defect in the perfect supercell, with a search for lower electronic states, in our DFT code, 2 runs (577 atoms): 44 to 94 s each on one H200.", "HSE06 single point of the defect in the perfect supercell, with a search for lower electronic states, in our DFT code (577 atoms): 91 s on one H200.", "HSE06 single point of the host alone in the perfect supercell, with a search for lower electronic states, in our DFT code (576 atoms): 87 s on one H200.", "HSE06 single point of the defect in the perfect supercell, with a search for lower electronic states, in our DFT code (577 atoms): 98 s on one H100.", "dielectric-dependent r²SCAN hybrid single point of the defect in the perfect supercell, with a search for lower electronic states, in our DFT code (577 atoms): 121 s on one H100.", "dielectric-dependent r²SCAN hybrid single point of the host alone in the perfect supercell, with a search for lower electronic states, in our DFT code (576 atoms): 114 s on one H200."]}